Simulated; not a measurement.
{"molecule": "SnMe3(NHMe)", "what": "The cross section and rate for the ionisation of trimethyl(methylamido)tin by electrons, with its polarisability, in the gas", "formula": "C4H13NSn", "ligands": {"Me": "methyl", "NHMe": "methylamido"}, "about": "Each species is calculated as one molecule in vacuum, in its lowest form found. Molecules are chosen to fill series, and some have never been made.", "series": ["The ions of MMe3(NHMe), in the gas", "The ions of Sn(NHMe)X3, in the gas", "The ions of SnMe3X, in the gas", "The ions of SnMe₄₋ₙ(NHMe)ₙ, in the gas"], "method": {"structure": "The lowest form found of the neutral, a singlet, from starts that the learned potential OrbMol-v2 proposed. It was relaxed in ωB97X-D3(BJ), in PySCF.", "cross_section": "The binary-encounter-Bethe (BEB) model of Kim and Rudd (Phys. Rev. A 50, 3954), a formula with no fitted constant, on the binding and kinetic energies of Hartree–Fock orbitals from PySCF 2.15.1. Those are in def2-TZVP. The level with the largest share (96%) of the orbital that ωB97X-D3(BJ)'s ion lacks is moved to ωB97M-V's vertical ionisation energy, as is any that lies above that, and the others keep Hartree–Fock's energies, which are often too deep. The rates depend strongly on those levels, so they're rougher than the peak. It's the total over all the ions that a collision gives, but leaves out excitation followed by autoionisation. Orbitals of like energies are listed together. Atoms beyond Ne have that basis uncontracted, and SBKJC core potentials, after Huo and Kim (Chem. Phys. Lett. 319, 576). Ionisation from those cores is left out.", "on_G₀W₀'s_levels": "The same sum, on ωB97X-D3(BJ)'s orbitals in that basis, with their binding energies from PySCF's G₀W₀ (density-fitted, by analytic continuation), and with no level moved. Each estimates a band of the photoelectron spectrum, without spin–orbit coupling, though beyond about 20 eV a real band often breaks up into satellites. Levels that DFT puts deeper than 40 eV only keep DFT's energies, and are marked so. A level's make-up is Löwdin's, in the free atoms' orbitals.", "dipole_and_polarisability": "ωB97M-V without its VV10 term, in PySCF, with all electrons in x2c-TZVPPall and diffuse functions. The polarisability is the electronic part alone, from the dipole in small static fields."}, "checks_against_measurements": ["On 13 measured peak cross sections of main-group molecules (etchants, CO2 and halides of Si, Ga, Ge and Sn), BEB on Hartree–Fock's levels is off by a mean of 1.54 Å² (20.6%), and it misses the limits that were set beforehand (20% in values, 50% in their differences, and 85% of those with the right sign). Its mean signed error is -9.8%, and its largest is 3.71 Å². Its differences between related molecules are 38% off, and 10 of the 11 that are clearly not zero have the right sign. On those 13, BEB on G₀W₀'s levels is off by 22.7%, and misses the limits too. On 7 more (alcohols, oxides of nitrogen and C2H2), which are too few to judge, the two are off by 12.5% and 20.6%, or 16.1% and 19.5% with a rough value for SiMe4.", "The rates, and the cross sections away from the peak, aren't checked.", "On 240 measured photoelectron bands up to 20 eV, of 50 small closed-shell molecules with no metal (matched in order), G₀W₀ is off by a mean of 0.24 eV (1.6%) and at most 1.0 eV, which passes the limit of 3% that was set beforehand. On 58 measured first bands of closed shells, many with heavy atoms, G₀W₀ is off by a mean of 0.15 eV (1.3%) and at most 0.5 eV, which passes the limit of 3% that was set beforehand. Radicals' aren't checked.", "On 16 measured polarisabilities (of hydrides, halides, three metallocenes and OsO4), ωB97M-V is off by a mean of 0.31 Å³ (3.6%), which passes the limit of 6% that was set beforehand, as do its trends. It had no case like this one, so this counts as unchecked."], "vertical_ionisation_energy_eV": {"ωB97M-V": 8.14, "PBE0-D3(BJ)": 7.92, "r²SCAN-D4": 7.79, "B2GP-PLYP-D3(BJ)": 8.11, "CCSD(T)": 8.21}, "Hartree–Fock_orbitals_[binding_eV,kinetic_eV,electrons]": [[9.4, 39.2, 2, "moved to the ionisation energy"], [10.8, 26.6, 4], [12.0, 34.5, 2], [14.3, 29.5, 2], [14.7, 25.9, 6], [15.0, 25.1, 6], [15.4, 24.8, 2], [16.1, 28.8, 2], [17.4, 25.9, 2], [23.7, 37.7, 2], [24.9, 32.6, 4], [25.5, 30.0, 2], [30.7, 46.1, 2], [305.2, 436.0, 8], [422.1, 601.9, 2]], "BEB_cross_section_Å²": {"10 eV": 0.359, "12 eV": 1.02, "15 eV": 2.54, "20 eV": 6.78, "30 eV": 12.7, "50 eV": 17.3, "70 eV": 18.2, "100 eV": 17.5, "200 eV": 13.6, "500 eV": 7.86, "1000 eV": 4.73}, "its_peak": {"eV": 70, "Å²": 18.2}, "BEB_rate_coefficient_for_Maxwellian_electrons_m³_per_s": {"kT = 2 eV": {"value": 5.8e-16, "with_the_methods'_highest_and_lowest_ionisation_energies": [5.7e-16, 6.8e-16]}, "kT = 3 eV": {"value": 4.1e-15, "with_the_methods'_highest_and_lowest_ionisation_energies": [4e-15, 4.5e-15]}, "kT = 5 eV": {"value": 2.5e-14, "with_the_methods'_highest_and_lowest_ionisation_energies": [2.5e-14, 2.6e-14]}, "kT = 10 eV": {"value": 1.3e-13, "with_the_methods'_highest_and_lowest_ionisation_energies": [1.3e-13, 1.3e-13]}}, "on_G₀W₀'s_levels": {"G₀W₀_levels_[binding_eV,kinetic_eV,electrons,make-up]": [[8.5, 41.1, 2, "73% N 2p"], [10.3, 27.3, 4, "68% C 2p"], [11.2, 35.2, 2, "39% N 2p, 28% C 2p"], [13.5, 30.6, 2, "50% C 2p, 32% H 1s"], [13.8, 26.5, 6, "59% C 2p, 38% H 1s"], [14.2, 25.6, 6, "57% C 2p, 34% H 1s"], [14.4, 24.4, 2, "57% C 2p, 29% H 1s"], [15.0, 30.3, 2, "42% C 2p, 26% N 2p"], [16.1, 24.7, 2, "33% C 2p, 32% N 2p"], [21.1, 38.8, 2, "35% H 1s, 30% C 2s"], [21.9, 33.5, 4, "52% C 2s, 39% H 1s"], [22.4, 30.1, 2, "50% C 2s, 36% H 1s"], [26.3, 46.6, 2, "47% N 2s"], [279.3, 435.6, 8, "99% C 1s", "DFT's"], [391.0, 601.5, 2, "100% N 1s", "DFT's"]], "BEB_cross_section_Å²": {"10 eV": 0.264, "12 eV": 1.15, "15 eV": 3.16, "20 eV": 7.94, "30 eV": 14.4, "50 eV": 19.2, "70 eV": 20.0, "100 eV": 19.1, "200 eV": 14.8, "500 eV": 8.47, "1000 eV": 5.08}, "its_peak": {"eV": 68, "Å²": 20.0}, "BEB_rate_coefficient_for_Maxwellian_electrons_m³_per_s": {"kT = 2 eV": 6.2e-16, "kT = 3 eV": 4.7e-15, "kT = 5 eV": 2.9e-14, "kT = 10 eV": 1.5e-13}, "agreement": "Its first level, at 8.45 eV, is 4% above ωB97M-V's vertical ionisation energy. Its peak is 10% above that on Hartree–Fock's levels, and its rate at kT = 3 eV is 13% above theirs."}, "in_ωB97M-V": {"dipole_moment_D": 0.96, "mean_polarisability_Å³": 14.9}, "atoms_in_ωB97X-D3(BJ)_Å": "Sn 0.000 0.000 0.000; C -2.005 0.083 -0.708; H -2.706 -0.230 0.080; H -2.132 -0.584 -1.573; H -2.268 1.107 -1.015; C 0.275 1.250 1.713; H -0.463 1.008 2.492; H 0.161 2.311 1.444; H 1.282 1.108 2.133; C 1.431 0.490 -1.497; H 2.453 0.382 -1.104; H 1.318 -0.181 -2.361; H 1.303 1.528 -1.838; C 1.613 -2.262 1.129; N 0.350 -1.945 0.475; H 1.789 -3.352 1.148; H 2.445 -1.820 0.556; H 1.704 -1.893 2.171; H -0.425 -2.399 0.941", "run_times": ["ωB97X-D3(BJ) relaxations of a neutral species, with its vibrations, and its single points in four functionals and with spin–orbit coupling, and its ions at that structure, its Hartree–Fock orbitals and its dipole in small fields, in PySCF (19 atoms): 729 s on 8 vCPUs (Intel Xeon).", "ωB97X-D3(BJ) single points of a neutral and its cation, with the neutral's Hartree–Fock orbitals and G0W0 levels, in PySCF (19 atoms): 83 s on 8 vCPUs (AMD EPYC)."]}